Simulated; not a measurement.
{"formula": "MgAlO(PO4)", "space_group": "P2_1/c", "property": "band gap under pressure", "method": {"name": "r²SCAN, from cells of slightly less and more volume with the shape and atoms relaxed, at 0 K", "program": "dft", "known_error": "In our tests of r²SCAN on nine mostly stiff crystals without moments, the gap's dE/d ln V was on average 1.0 eV from the measured one and its dE/dP 7 meV per GPa, though a soft crystal's error per GPa can be many times that."}, "notes": ["The remaining notes are on the crystal's structure and ground state.", "The gap in r²SCAN is typically 20 to 30% too narrow, by our tests."], "structure": {"cell": {"a": 7.125, "b": 10.326, "c": 5.262, "beta": 90.31}, "sites": [["Mg", "4e", 0.0204, 0.1426, 0.0928], ["Al", "4e", 0.3597, 0.1705, 0.6758], ["P", "4e", 0.2208, 0.5936, 0.913], ["O", "4e", 0.0896, 0.685, 0.0598], ["O", "4e", 0.1164, 0.5397, 0.6797], ["O", "4e", 0.2712, 0.2099, 0.9727], ["O", "4e", 0.2781, 0.0166, 0.5916], ["O", "4e", 0.3957, 0.6672, 0.828]], "relaxed_in": "r²SCAN", "starting_structure": "a calculated one from the Materials Project"}, "values": {"gap_slope_with_pressure_meV_per_GPa": 44.6, "gap_slope_with_log_volume_eV": -4.66, "least_direct_gap_slope_with_log_volume_eV": -4.78, "hydrostatic_bulk_modulus_GPa": 104}, "ground_state": {"method": "r²SCAN", "program": "dft", "energy_above_hull_meV_per_atom": 2, "band_gap_eV": 5.82, "magnetic_order": "none"}, "notes_on_the_results": {"notes": ["With 2% less and more volume (steps of 0.02 in ln V), and the shape and atoms relaxed, the pressure changes by +2.16 and −2.01 GPa, which is a bulk modulus of 104 GPa. Each 1% of volume changes a by 0.25%, b by 0.41% and c by 0.34%, and the angles too.", "The r²SCAN gap changes by +92 meV when squeezed and by −95 meV when stretched, so dE/d ln V is −4.66 eV and dE/dP is 44.6 meV per GPa.", "The least direct gap changes by +95 meV when squeezed and by −97 meV when stretched, so its dE/d ln V is −4.78 eV and its dE/dP is 45.8 meV per GPa."]}, "run_times": {"this_property": ["r²SCAN relaxation in a fixed cell, 7 runs (32 atoms, 108 k-points): from 18 s (2 steps) to 32 s (5 steps) on 16 vCPUs (AMD EPYC), summing to 3.0 min.", "r²SCAN single point with band energies, 3 runs (32 atoms, 36 k-points, bands at 36 k-points): 11 to 12 s each on 16 vCPUs (AMD EPYC), summing to 34 s.", "Together these used 57 vCPU-minutes."]}}